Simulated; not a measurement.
{"formula": "CoV3O8", "space_group": "P1", "property": "lattice thermal conductivity", "of": {"temperature_K": 600}, "method": {"name": "the phonons' Boltzmann equation by relaxation times, with three-phonon and isotope scattering but none by spins, and wave-like tunnelling between branches, on forces from r²SCAN+U", "program": "The DFT code and phono3py 4.13, with our own scripts for the force constants", "known_error": "In our tests near 300 K, some in PBEsol, crystals that were too anharmonic for this method or had imaginary modes came out at 0.3 to 4 times the measured value."}, "notes": ["The crystal is taken as perfectly ordered, and any mixing of its elements on one kind of site, as in a solid solution, would usually lower the conductivity, and greatly if their masses differ widely.", "The forces are those of the antiferromagnetic state that was calculated, at 0 K. Heat that the spins carry is left out, and so is their scattering of phonons. That scattering would lower the lattice's part, above all where the spins are disordered. In our test at 300 K, MnF₂, MnO and MnTe, and NiO and Fe₂O₃ with a U, came out at 0.7 to 1.4 times their measured conductivities, but Cr₂O₃ at 3.4 times.", "An element's sites are numbered in the order in which the structure lists them.", "Wavevectors q are in the reciprocal axes of the conventional cell.", "The remaining notes are on the crystal's structure and ground state.", "In our tests on oxides, the gap in r²SCAN with a U missed measured ones by 0.5 eV on average, and was about as often too wide as too narrow.", "r²SCAN+U can choose the wrong magnetic order, or give one to a crystal that really has none."], "caution": "Some of these results are doubtful; see the notes after them.", "values": {"conductivity_W_per_m_K": null}, "structure": {"cell": {"a": 5.721, "b": 5.799, "c": 7.907, "alpha": 89.77, "beta": 89.67, "gamma": 89.74}, "sites": [["Co", "1a", 0, 0, 0], ["V", "1a", 0.0654, 0.5022, 0.7488], ["V", "1a", 0.4976, -0.0134, 0.2528], ["V", "1a", 0.5682, 0.4857, 0.5003], ["O", "1a", 0.0223, 0.2957, 0.8906], ["O", "1a", 0.0504, 0.7608, 0.8366], ["O", "1a", 0.2278, 0.9835, 0.1771], ["O", "1a", 0.3449, 0.4632, 0.6534], ["O", "1a", 0.5346, 0.7514, 0.3948], ["O", "1a", 0.5432, 0.2445, 0.3671], ["O", "1a", 0.693, 0.9699, 0.0982], ["O", "1a", 0.8511, 0.4822, 0.5884]], "relaxed_in": "r²SCAN+U (U = 2.3 eV on Co and 1 eV on V)", "starting_structure": "a calculated one from the Alexandria database"}, "ground_state": {"method": "r²SCAN+U", "program": "dft", "energy_above_hull_meV_per_atom": 78, "magnetic_order": "antiferromagnetic"}, "notes_on_the_results": {"notes": ["The conductivity isn't settled, since the fitted force constants give imaginary phonons, among them one of 24i cm⁻¹ at q = (1/2, 0, 1/2) (in the Brillouin zone of P1), with 58% of its kinetic energy on O (22% on O6 and 16% on O5) and 33% on V (12% on V3 and 11% on V2), so the crystal may be unstable at 0 K in this method, though the error from the fit or the k-points can be as large in a soft mode.", "With the imaginary modes simply left out, phono3py gives 1.4 W/(m K) at 600 K, as a mean over directions, with principal values from 1.3 to 1.4. That is by relaxation times and tunnelling, and without four-phonon scattering. It may be far off, and counts as no value. In our test in DFT, five real crystals with modes of up to 110i cm⁻¹ came out at 0.3 to 1.9 times their measured conductivities.", "Its harmonic spectrum, by frozen waves, leaves it unsettled whether any mode is imaginary.", "The remaining notes are on the crystal's structure and ground state.", "The crystal lies 78 meV per atom above another structure of this formula, one from the Materials Project in space group Iba2."]}, "run_times": {"this_property": ["Drawing of randomly displaced supercells: 4 s on 4 vCPUs (Intel Xeon).", "r²SCAN+U single point, 146 runs (spin-polarised): from 30 s (72 atoms, 4 k-points) to 23 min (120 atoms, 4 k-points) on 16 vCPUs, summing to 5.9 h.", "PBEsol+U single point, 4 runs (24 atoms, spin-polarised): from 20 s to 38 s (both of those: 12 k-points, light settings) on 4 vCPUs (Intel Xeon), summing to 2.0 min.", "PBEsol+U single point (24 atoms, 96 k-points, spin-polarised): 52 s on 16 vCPUs (AMD EPYC).", "PBEsol+U search for the lowest filling of the orbitals, 2 runs (24 atoms, spin-polarised, light settings): 31 s (4 k-points) and 2.5 min (6 k-points) on 4 vCPUs (Intel Xeon).", "PBEsol+U relaxation, 3 runs (24 atoms, spin-polarised): from 31 s (36 k-points, 2 steps) to 75 s (36 k-points, 13 steps) on 16 vCPUs, summing to 2.6 min.", "PBEsol+U single point with band energies, 3 runs (24 atoms, 90 k-points, spin-polarised): from 54 s (bands at 45 k-points) to 1.7 min (bands at 148 k-points) on 16 vCPUs (AMD EPYC), summing to 3.8 min.", "PBEsol+U DFPT permittivity and Born charges with their ground state (24 atoms, 48 k-points, further k-points of its own for the field's response, spin-polarised): 3.0 min on 16 vCPUs (AMD EPYC).", "phono3py, harmonic phonons, after a fit of force constants to given forces (12 atoms, 847 q-points): 13 min on 16 vCPUs (Intel Xeon).", "phono3py, phonon Boltzmann transport by relaxation times with three-phonon scattering, after a fit of force constants to given forces (12 atoms, 847 q-points): 21 min on 16 vCPUs (AMD EPYC).", "Together these used 107 vCPU-hours."]}}